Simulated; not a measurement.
{"formula": "AgMg2AlTe4", "space_group": "I-42m", "property": "band gap under pressure", "method": {"name": "r²SCAN+rVV10, from cells of slightly less and more volume with the shape and atoms relaxed, at 0 K", "program": "dft", "known_error": "In our tests of r²SCAN on nine mostly stiff crystals without moments, the gap's dE/d ln V was on average 1.0 eV from the measured one and its dE/dP 7 meV per GPa, though a soft crystal's error per GPa can be many times that."}, "notes": ["The slopes leave out spin–orbit coupling, which can change them.", "The remaining notes are on the crystal's structure and ground state.", "r²SCAN+rVV10 puts Cu's and Ag's filled d levels too high, so such a compound's gap is typically 0.6 to 1.1 eV too narrow, and can close.", "With spin–orbit coupling a gap in r²SCAN+rVV10 is usually too narrow, so it needn't be nearer the real one than the gap without."], "values": {"gap_slope_with_pressure_meV_per_GPa": 89.9, "gap_slope_with_log_volume_eV": -3.9, "least_direct_gap_slope_with_log_volume_eV": -3.9, "hydrostatic_bulk_modulus_GPa": 43.4}, "structure": {"cell": {"a": 6.401, "c": 12.419}, "sites": [["Ag", "2a", 0, 0, 0], ["Mg", "4d", 0, 0.5, 0.25], ["Al", "2b", 0, 0, 0.5], ["Te", "8i", 0.2379, 0.2379, 0.3795]], "relaxed_in": "r²SCAN+rVV10", "starting_structure": "a calculated one from the Alexandria database"}, "ground_state": {"method": "r²SCAN+rVV10", "program": "dft", "energy_above_hull_meV_per_atom": 6, "band_gap_eV": 2.31, "band_gap_with_spin_orbit_eV": 2.12, "magnetic_order": "none"}, "notes_on_the_results": {"notes": ["With 2% less and more volume (steps of 0.02 in ln V), and the shape and atoms relaxed, the pressure changes by +0.91 and −0.83 GPa, which is a bulk modulus of 43.4 GPa. Each 1% of volume changes a by 0.33% and c by 0.34%.", "The r²SCAN+rVV10 gap changes by +78 meV when squeezed and by −78 meV when stretched, so dE/d ln V is −3.90 eV and dE/dP is 89.9 meV per GPa.", "The gap stays direct, so the least direct gap has nearly the same slope."]}, "run_times": {"this_property": ["r²SCAN+rVV10 relaxation in a fixed cell, 5 runs (8 atoms, 147 k-points): from 9 s (1 step) to 56 s (3 steps) on 16 vCPUs, summing to 2.4 min.", "r²SCAN+rVV10 single point with band energies, 3 runs (8 atoms, bands at 31 k-points): from 15 s to 32 s (both of those: 36 k-points) on 4 vCPUs (AMD EPYC), summing to 72 s.", "Together these used 43 vCPU-minutes."]}}